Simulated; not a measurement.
{"material": "amorphous As₂Se₃", "defect": "electrons trapped by the film itself, singly and as a closed-shell pair", "method": "These results are calculated by density functional theory, in the hybrid HSE06 unless a key names another functional. The film is modelled by 6 periodic cells, with no surface, which were chosen from 10 for a low energy and a wide gap. First a learned NEP potential quenched them from the melt at about 0.5 K/ps under 0.3 GPa, and the learned PET-MAD-S 1.6 annealed those. r²SCAN then aged each by keeping whichever of over 100 local disturbances lowered it, and r²SCAN+rVV10 relaxed it to zero stress. Plain r²SCAN then relaxed its atoms once more. Each site is one cell, with the deepest trap that was found in it at each charge. A pair can lie elsewhere than a single carrier, or switch several bonds, so U needn't be one trap's. A plane-wave PAW code relaxed each charge at fixed volume and spin, first in r²SCAN (500 eV) from distorted starts and from the neighbouring charges' structures, and then in HSE06 (450 eV) from the best of those, at Γ. Spin–orbit coupling and zero-point motion are left out. Charged cells have Kumagai and Oba's correction, and vertical levels that of Gake et al., both in our own code, with the film's dielectric constants from perturbation theory in r²SCAN, at Γ in one to three of its cells.", "known_error": "The cell's size and the search weren't tested for this film. In oxides and nitrides each moved a site's level in HSE06 by about 0.2 eV, which is as large as many of these depths. A pair of carriers is seldom located here, and counts as trapped even where it isn't located.", "check_against_measurements": "Only one quantity was checked in a chalcogenide glass. In As₂Se₃, HSE06's U of a trapped electron or hole averaged −0.39 eV, with a standard deviation of 0.31 over 12 values, against −0.72 for native defects from photoconductivity. That has the right sign, but misses our bar of 0.3 eV, and the measured defects needn't be these.", "definitions": "A level is the Fermi level at which two relaxed charges are equal in energy, whatever barrier lies between them. A vertical level keeps the atoms of its first charge, and has no attraction between electron and hole. Each method's edges are its own highest filled and lowest empty levels of the same cell with nothing added. They can be tail states, and they and the film's own traps can lie on the miscoordinated atoms that a fast quench leaves. U is the level at which a charge gains an electron less that at which it loses one. A carrier counts as spread if under about half of it lies in a sphere of 15 atoms' volume. So small a cell can't hold a shallow, hydrogen-like state. A state with no unpaired electron is spin-restricted. Each method has its own state of each charge, which is the lowest that it found, except that one with a spread carrier has to be 0.7 eV lower to count. Charges that weren't tried can be lower, as the film itself can trap further carriers. A bond is any contact within 0.45 Å of the covalent radii's sum that no third atom bridges at over 80°. An atom's spin or share is that in its Voronoi cell.", "charges_tried": ["0", "−1", "−2"], "site": "3 of 6", "the_host_cells_atoms_by_number_of_bonds_in_r2scan": {"As": {"3": 41, "4": 1}, "Se": {"2": 62, "3": 1}}, "structure_before_relaxing_made_from_the_r2scan_host": {"lattice_angstrom": [[14.105, -0.175, -0.047], [-0.184, 14.649, 0.277], [-0.053, 0.267, 14.6]], "positions_angstrom": {"As1": [10.91, 11.55, 7.43], "As2": [0.63, 5.86, 11.73], "As3": [10.71, 12.59, 0.86], "As4": [12.35, 0.78, 1.46], "As5": [2.11, 1.91, 7.4], "As6": [1.85, 4.81, 4.97], "As7": [12.97, 7.83, 14.24], "As8": [10.08, 7.88, 12.1], "As9": [13.69, 4.07, 8.89], "As10": [6.56, 1.73, 5.12], "As11": [10.55, 12.79, 9.5], "As12": [3.8, 7.45, 6.81], "As13": [3.03, 4.74, 0.07], "As14": [4.22, 13.37, 4.23], "As15": [1.05, 1.31, 3.91], "As16": [8.97, 8.7, 8.72], "As17": [12.18, 4.47, 5.71], "As18": [4.71, 1.67, 1.41], "As19": [9.64, 3.88, 8.16], "As20": [7.75, 13.64, 3.2], "As21": [4.12, 5.01, 11.38], "As22": [4.57, 14.18, 7.45], "As23": [6.12, 7.98, 10.97], "As24": [10.87, 0.88, 6.82], "As25": [2.13, 10.64, 6.03], "As26": [3.71, 9.12, 13.18], "As27": [0.21, 12.95, 2.01], "As28": [3.1, 11.65, 0.41], "As29": [8.64, 2.11, 11.24], "As30": [2.81, 11.85, 9.57], "As31": [13.81, 12.64, 11.03], "As32": [6.98, 8.43, 3.08], "As33": [2.58, 0.63, 13.57], "As34": [9.68, 6.24, 0.84], "As35": [7.59, 5.15, 3.64], "As36": [7.73, 11.19, 14.47], "As37": [10.34, 1.55, 2.74], "As38": [7.54, 5.32, 12.11], "As39": [12.07, 7.44, 3.55], "As40": [13.17, 1.29, 12.27], "As41": [7.71, 13.49, 11.65], "As42": [13.02, 8.68, 6.66], "Se43": [3.14, 6.83, 4.57], "Se44": [6.28, 6.41, 1.98], "Se45": [5.24, 9.31, 6.14], "Se46": [6.63, 0.81, 10.87], "Se47": [10.31, 14.44, 4.58], "Se48": [0.16, 6.11, 0.96], "Se49": [3.9, 7.19, 10.38], "Se50": [9.03, 14.23, 8.29], "Se51": [14.06, 13.55, 4.25], "Se52": [1.15, 2.46, 13.04], "Se53": [2.05, 8.92, 7.69], "Se54": [1.86, 13.81, 10.66], "Se55": [11.74, 2.16, 14.03], "Se56": [12.13, 9.86, 8.58], "Se57": [9.4, 5.97, 10.71], "Se58": [1.7, 11.06, 2.29], "Se59": [11.12, 5.23, 3.67], "Se60": [8.81, 11.57, 2.13], "Se61": [5.39, 10.16, 11.74], "Se62": [2.4, 6.83, 1.11], "Se63": [1.91, 10.74, 13.21], "Se64": [6.08, 4.11, 5.23], "Se65": [1.68, 12.49, 7.55], "Se66": [4.03, 3.9, 2.08], "Se67": [12.78, 4.33, 11.1], "Se68": [10.91, 5.75, 7.34], "Se69": [5.92, 12.9, 5.86], "Se70": [12.65, 14.01, 9.43], "Se71": [2.63, 0.42, 1.43], "Se72": [10.99, 8.67, 5.33], "Se73": [8.94, 9.7, 10.93], "Se74": [13.95, 10.3, 5.18], "Se75": [11.54, 5.88, 14.08], "Se76": [5.54, 13.19, 2.22], "Se77": [8.39, 7.83, 13.81], "Se78": [5.05, 12.81, 9.37], "Se79": [13.31, 13.61, 13.22], "Se80": [1.1, 2.4, 9.5], "Se81": [6.58, 13.16, 13.8], "Se82": [12.44, 11.21, 1.76], "Se83": [8.31, 3.37, 13.3], "Se84": [10.45, 8.23, 1.91], "Se85": [6.27, 1.4, 7.51], "Se86": [9.75, 0.17, 12.11], "Se87": [13.83, 7.88, 12.0], "Se88": [4.54, 2.01, 13.55], "Se89": [6.21, 4.33, 10.34], "Se90": [8.6, 10.73, 7.52], "Se91": [4.65, 9.82, 0.67], "Se92": [4.98, 5.77, 13.52], "Se93": [2.99, 4.13, 6.95], "Se94": [11.26, 2.36, 9.02], "Se95": [9.46, 2.64, 6.03], "Se96": [7.58, 7.13, 5.01], "Se97": [14.1, 5.94, 5.85], "Se98": [13.55, 2.49, 2.65], "Se99": [0.1, 1.84, 6.09], "Se100": [6.61, 8.13, 8.64], "Se101": [4.86, 9.49, 3.85], "Se102": [9.99, 11.53, 13.54], "Se103": [4.27, 1.16, 4.37], "Se104": [8.49, 0.68, 1.37], "Se105": [1.05, 6.21, 9.42]}}, "gap_in_hse06_ev": 1.77, "gap_in_r2scan_ev": 1.26, "levels": [{"charges": "0/−1", "above_valence_edge_in_hse06_ev": 1.21, "below_conduction_edge_in_hse06_ev": 0.56, "above_valence_edge_in_r2scan_ev": 0.89}, {"charges": "−1/−2", "above_valence_edge_in_hse06_ev": 1.14, "below_conduction_edge_in_hse06_ev": 0.63, "above_valence_edge_in_r2scan_ev": 0.87}, {"charges": "0/−2", "above_valence_edge_in_hse06_ev": 1.17, "below_conduction_edge_in_hse06_ev": 0.59, "above_valence_edge_in_r2scan_ev": 0.88}], "vertical_levels": [{"from_charge": "−1", "to_charge": "0", "above_valence_edge_in_hse06_ev": 0.44, "below_conduction_edge_in_hse06_ev": 1.33}, {"from_charge": "−1", "to_charge": "−2", "above_valence_edge_in_hse06_ev": 1.85, "below_conduction_edge_in_hse06_ev": -0.08, "notes_on_hse06": ["Here it lies within the conduction band."]}, {"from_charge": "−2", "to_charge": "−1", "above_valence_edge_in_hse06_ev": 0.56, "below_conduction_edge_in_hse06_ev": 1.2}], "u_by_charge_in_hse06_ev": {"−1": -0.08}, "states_in_hse06": [{"charge": "0", "unpaired_electrons": 0, "lowest_of_the_charges_tried_at_fermi_levels": "below 1.17 eV", "unpaired_electrons_tried_in_either_method": [0], "starts": {"HSE06": 1, "r²SCAN": 5}, "largest_force_ev_per_angstrom": 0.03, "relaxed_positions_of_atoms_that_moved_over_0.15_angstrom": {"As7": [12.98, 7.88, 14.08], "As9": [13.87, 4.05, 8.92], "As14": [4.13, 13.48, 4.15], "As18": [4.61, 1.8, 1.41], "As21": [4.2, 5.2, 11.48], "As23": [6.27, 8.12, 11.08], "As26": [3.98, 9.16, 13.37], "As29": [8.53, 1.98, 10.83], "As32": [7.07, 8.34, 3.26], "As35": [7.68, 5.08, 3.86], "As38": [7.67, 5.29, 12.04], "As41": [7.53, 13.45, 11.63], "Se44": [6.55, 6.32, 2.08], "Se46": [6.45, 0.75, 10.83], "Se48": [0.21, 6.22, 0.83], "Se49": [3.99, 7.44, 10.61], "Se55": [11.68, 2.03, 14.11], "Se57": [9.39, 6.14, 10.59], "Se61": [5.64, 10.27, 11.97], "Se62": [2.43, 6.95, 1.01], "Se63": [2.05, 10.58, 13.22], "Se66": [3.88, 4.0, 2.07], "Se69": [5.77, 12.85, 5.78], "Se76": [5.52, 13.38, 2.19], "Se78": [5.01, 12.67, 9.27], "Se81": [6.58, 13.32, 13.85], "Se83": [8.59, 3.25, 12.87], "Se86": [9.67, 0.11, 11.79], "Se88": [4.42, 2.15, 13.56], "Se89": [6.21, 4.49, 10.31], "Se90": [8.62, 10.88, 7.57], "Se91": [4.72, 10.06, 0.82], "Se92": [5.14, 5.75, 13.63], "Se96": [7.48, 7.04, 5.23], "Se100": [6.53, 8.46, 8.76], "Se101": [4.88, 9.33, 3.85], "Se105": [1.36, 6.01, 9.56]}}, {"charge": "−1", "unpaired_electrons": 1, "carriers": "bound", "correction_included_in_hse06_ev": 0.11, "atoms_with_most_spin": [{"atom": "As36", "spin": 0.65, "bonds": "Se at 2.38, Se at 2.40 Å"}], "other_minima": [{"uncorrected_energy_over_this_in_hse06_ev": 0.3, "unpaired_electrons": 1}], "unpaired_electrons_tried_in_either_method": [1], "starts": {"HSE06": 7, "r²SCAN": 16}, "largest_force_ev_per_angstrom": 0.022, "relaxed_positions_of_atoms_that_moved_over_0.15_angstrom": {"As3": [10.59, 12.6, 1.2], "As4": [12.44, 0.66, 1.58], "As8": [10.06, 8.02, 12.14], "As14": [4.17, 13.46, 4.1], "As16": [8.94, 8.85, 8.82], "As19": [9.72, 3.95, 8.31], "As20": [7.78, 13.65, 3.4], "As29": [8.51, 2.01, 10.86], "As36": [7.64, 11.18, 14.29], "As37": [10.47, 1.53, 2.83], "As41": [7.45, 13.48, 11.59], "Se44": [6.44, 6.29, 2.0], "Se46": [6.41, 0.81, 10.79], "Se47": [10.37, 14.51, 4.79], "Se55": [11.69, 1.96, 14.16], "Se57": [9.38, 6.2, 10.66], "Se60": [8.99, 11.65, 2.7], "Se61": [5.2, 10.23, 11.67], "Se69": [5.7, 12.81, 5.83], "Se73": [8.89, 9.84, 11.02], "Se78": [5.0, 12.72, 9.26], "Se83": [8.55, 3.28, 12.92], "Se86": [9.6, 0.12, 11.83], "Se90": [8.63, 10.89, 7.61], "Se94": [11.29, 2.46, 9.21], "Se95": [9.41, 2.74, 6.18], "Se100": [6.56, 8.4, 8.69], "Se101": [4.88, 9.33, 3.75], "Se102": [9.92, 11.7, 13.75], "Se104": [8.63, 0.62, 1.51]}}, {"charge": "−2", "unpaired_electrons": 0, "carriers": "paired, and not located", "lowest_of_the_charges_tried_at_fermi_levels": "above 1.17 eV", "correction_included_in_hse06_ev": 0.42, "shortest_new_or_shortened_bonds_of_the_film": ["As3–As36 at 2.46 Å"], "unpaired_electrons_tried_in_either_method": [0], "starts": {"HSE06": 1, "r²SCAN": 19}, "largest_force_ev_per_angstrom": 0.034, "relaxed_positions_of_atoms_that_moved_over_0.15_angstrom": {"As3": [10.95, 12.51, 0.43], "As4": [12.48, 0.69, 1.61], "As5": [2.13, 1.9, 7.56], "As6": [1.8, 4.67, 5.09], "As7": [12.86, 7.97, 14.1], "As13": [2.99, 5.05, -0.03], "As14": [3.97, 13.69, 3.99], "As15": [1.11, 1.1, 3.99], "As18": [4.56, 1.95, 1.37], "As19": [9.69, 3.85, 8.34], "As20": [7.55, 13.82, 3.46], "As21": [4.13, 5.18, 11.48], "As22": [4.31, 14.14, 7.35], "As23": [6.11, 8.13, 10.94], "As29": [8.46, 1.62, 10.97], "As30": [2.71, 11.78, 9.49], "As33": [2.61, 0.88, 13.45], "As35": [7.69, 5.09, 3.84], "As36": [8.9, 11.41, 15.51], "As37": [10.47, 1.46, 2.88], "As38": [7.65, 5.13, 12.1], "As40": [13.2, 1.43, 12.41], "As41": [8.33, 12.94, 12.16], "Se43": [3.06, 6.68, 4.58], "Se44": [6.53, 6.22, 2.03], "Se45": [5.13, 9.23, 5.97], "Se46": [6.74, 0.06, 11.34], "Se47": [10.33, 14.39, 4.81], "Se48": [0.13, 6.33, 0.85], "Se51": [13.98, 13.4, 4.26], "Se52": [1.16, 2.71, 13.01], "Se55": [11.82, 2.17, 14.26], "Se57": [9.29, 6.09, 10.62], "Se60": [8.41, 11.61, 3.22], "Se61": [5.29, 10.29, 11.62], "Se62": [2.34, 7.14, 1.0], "Se65": [1.52, 12.39, 7.5], "Se66": [3.72, 4.12, 2.04], "Se69": [5.41, 12.8, 5.68], "Se71": [2.56, 0.57, 1.3], "Se74": [13.89, 10.17, 5.14], "Se76": [5.5, 13.57, 2.16], "Se78": [4.91, 12.68, 9.16], "Se79": [13.68, 13.84, 13.31], "Se81": [7.39, 12.9, 14.35], "Se83": [8.6, 3.12, 12.91], "Se85": [6.2, 1.18, 7.5], "Se86": [10.1, 0.08, 11.83], "Se87": [13.74, 8.01, 11.89], "Se88": [4.51, 2.36, 13.54], "Se91": [4.75, 9.95, 0.58], "Se92": [5.05, 5.96, 13.57], "Se94": [11.3, 2.43, 9.25], "Se95": [9.38, 2.66, 6.19], "Se97": [14.07, 5.8, 5.93], "Se98": [13.67, 2.38, 2.82], "Se99": [0.21, 1.75, 6.16], "Se100": [6.53, 8.36, 8.62], "Se101": [4.82, 9.25, 3.67], "Se102": [10.71, 11.61, 12.96], "Se103": [4.21, 1.4, 4.42], "Se104": [8.77, 0.48, 1.46]}}], "converged_relaxations_on_16_vcpus": {"HSE06": {"count": 9, "median_seconds": 535, "longest_seconds": 1016}, "r²SCAN": {"count": 40, "median_seconds": 109, "longest_seconds": 230}}}